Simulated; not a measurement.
{"formula": "CoMoTeO6", "space_group": "P2_12_12", "property": "vacancy", "of": {"defect": "Mo vacancy", "charge": 0}, "method": {"name": "r²SCAN+U+rVV10 (U = 2.3 eV on Co and 2.7 eV on Mo) supercell, relaxed in a fixed cell", "program": "dft", "known_error": ""}, "notes": ["It is in an antiferromagnetic supercell of 72 atoms that repeats every 10.2 Å.", "With a U, the energy of elemental Mo has a shift that is fitted to measured formation enthalpies.", "In the compound the chemical potential of Mo is at most its element's, and wherever it is lower, the vacancy costs less by as much.", "Only the neutral defect was calculated, though in a crystal with a gap a charged one may cost less.", "The values leave out spin–orbit coupling.", "The remaining notes are on the crystal's structure and ground state.", "In our tests on oxides, the gap in r²SCAN with a U missed measured ones by 0.5 eV on average, and was about as often too wide as too narrow.", "r²SCAN+U+rVV10 can choose the wrong magnetic order, or give one to a crystal that really has none."], "structure": {"cell": {"a": 5.058, "b": 5.218, "c": 8.758}, "sites": [["Co", "2a", 0, 0, 0.0232], ["Mo", "2b", 0, 0.5, 0.6912], ["Te", "2b", 0, 0.5, 0.25], ["O", "4c", 0.1574, 0.7108, 0.5722], ["O", "4c", 0.2194, 0.3181, 0.1098], ["O", "4c", 0.2451, 0.8143, 0.2033]], "relaxed_in": "r²SCAN+U+rVV10 (U = 2.3 eV on Co and 2.7 eV on Mo)", "starting_structure": "a measured one from the Crystallography Open Database"}, "values": {"formation_energy_with_its_atom_put_in_its_element_eV": 9.34, "element_as": "Mo's fitted energy", "change_of_net_moment_muB": 0.0}, "ground_state": {"method": "r²SCAN+U+rVV10", "program": "dft", "energy_above_hull_meV_per_atom": 12, "magnetic_order": "antiferromagnetic"}, "notes_on_the_results": {"notes": ["Relaxing moves the nearest atoms: 4 O by between 0.67 Å inwards and 0.20 Å outwards. The only distance that shortens by 0.4 Å or more, to under 3.6 Å, is O–O, from 2.72 to 1.20 Å.", "The crystal's gap in r²SCAN+U+rVV10 is 2.72 eV, and the vacancy leaves 4.0 empty states in it, about 1.5 eV above the valence band, and 4.0 empty states in it, about 2.2 eV above the valence band. Its filled levels lie up to about 0.1 eV above the valence band.", "If Mo's charge in the crystal is +6, as was assumed, its vacancy leaves six holes. A U can hold them on single atoms, so relaxations were started with them on chosen atoms, and with none chosen. In the lowest, they go partly to 2 Co at 3.6 Å from the empty site. The moment within those atoms' spheres is 2.9 μB, against 2.6 in the crystal. Of the three starts, two ended in that state. The start with none chosen ended with them partly on 2 Co at 3.6 Å, 0.79 eV higher, and with a net moment of 2.0 μB in the cell against the lowest's 0.0. No start put a lone hole on a single anion. Other placements may be lower.", "One Co lies 6.4 Å away, about as far as the supercell reaches, yet its bond to one O, which is 5.5 Å from the defect, goes from 2.14 to 2.25 Å. So the distortion may be that of the defect and its copies together, and a lone one's may differ. A learned potential (PET-OMat) gave DFT its first guess. It also pushed the atoms around this vacancy to look for other minima, and the lowest that it reached in that way led DFT to the same energy as another starting structure. Five further starting structures for DFT had a new bond or two between the vacancy's anions, or one anion moved into the empty site. Those gave no clearly lower form. Also relaxed: the same site from a starting structure with bonded anions, 0.51 eV higher (its largest move is O's 1.23 Å and its shortest new contact is O–O at 1.20 Å); the same site from a starting structure with bonded anions, 1.00 eV higher (its largest move is O's 1.28 Å, its shortest new contact is O–O at 1.32 Å and its highest filled level lies about 0.8 eV above the valence band)."]}, "run_times": {"this_property": ["The learned potential PET-OMat, relaxations of a supercell with a vacancy (71 atoms, 1 defect position): 3.3 min on 16 vCPUs (AMD EPYC).", "r²SCAN+U+rVV10 relaxation in a fixed cell, 23 runs (9 k-points, spin-polarised): from 97 s (71 atoms, 8 steps) to 17 min (71 atoms, 27 steps) on 16 vCPUs (AMD EPYC), summing to 1.8 h.", "r²SCAN+U+rVV10 single point (18 atoms, 36 k-points, spin-polarised): 31 s on 4 vCPUs (AMD EPYC).", "r²SCAN+U+rVV10 single point, 2 runs (spin-polarised): 14 s (18 atoms, 64 k-points) and 58 s (71 atoms, 16 k-points) on 16 vCPUs (AMD EPYC).", "Together these used 29 vCPU-hours.", "Its runs, timed or not, include those on the perfect crystal, but not any shared ones behind its element's energy."]}}